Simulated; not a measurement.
{"formula": "Dy2O3", "space_group": "C2/m", "property": "core-level binding energy in X-ray photoemission", "of": {"line": "O 1s"}, "method": {"name": "HSE06 without the valence electrons' spin–orbit coupling, with a core electron taken out of one atom in a supercell of 45 atoms, and the valence electrons relaxed (ΔSCF)", "program": "our DFT code", "known_error": "In our tests without moments, this calculation in HSE06 missed 25 measured lines of B to Ti by 0.45 eV on average, mostly on the low side."}, "notes": ["The hole leaves the supercell charged. Our DFT code adds 0.59 eV for its periodic images, with the electrons' permittivity of 4.0 to 4.1 that it gives in r²SCAN.", "Counted from the valence band's top, an energy tells as much of that top as of the atom's charge, and a spectrum that is counted from the Fermi level would lie higher.", "The 4f electrons of Dy are held in the core, so the line is counted from a valence band's top that leaves out their levels, though those may be the real crystal's highest filled ones.", "The sites of O are numbered as the structure lists them, and a value without a site is the mean over its atoms.", "The energies are the calculation's own, with no measured line to set their scale. In the supercell, our DFT code's search for a lower state of the electrons was off. Satellites, vibrations and surfaces are left out.", "The remaining notes are on the crystal's structure and ground state.", "Dy is calculated as trivalent, with its 4f electrons held in the core, so their moment and levels are left out. Its PAW file is pslibrary's, regenerated with an added f projector that was set by agreement with VASP.", "The gap in r²SCAN is usually too narrow, but the 4f levels that are left out, above all Pr's and Tb's, can really lie inside a wide gap, and make the real one narrower still."], "caution": "The crystal's structure or ground state is in some doubt; see the notes after the results.", "values": {"binding_energy_from_the_valence_band_top_eV": 526.09, "binding_energy_from_the_valence_band_top_by_site_eV": {"O1": 526.15, "O2": 526.18, "O3": 525.91, "O4": 526.2, "O5": 526.02}, "counted_from": "the valence band's top"}, "structure": {"cell": {"a": 13.91, "b": 3.486, "c": 8.596, "beta": 100.07}, "sites": [["Dy", "4i", 0.135, 0, 0.487], ["Dy", "4i", 0.1907, 0, 0.1373], ["Dy", "4i", 0.4669, 0, 0.1869], ["O", "2a", 0, 0, 0], ["O", "4i", 0.0287, 0, 0.6564], ["O", "4i", 0.2941, 0, 0.3764], ["O", "4i", 0.3251, 0, 0.0299], ["O", "4i", 0.3721, 0, 0.7175]], "relaxed_in": "r²SCAN", "starting_structure": "a calculated one from the Open Quantum Materials Database"}, "ground_state": {"method": "r²SCAN", "program": "our DFT code", "energy_above_hull_meV_per_atom": 27, "magnetic_order_without_4f_moments": "none"}, "notes_on_the_results": {"notes": ["The same calculation in plain r²SCAN gives a mean of 527.51 eV. Part of that difference is the core's own, and alike in all of the element's crystals.", "The remaining notes are on the crystal's structure and ground state.", "The crystal lies 27 meV per atom above another structure of this formula, one from the Materials Project in space group Ia-3."]}, "run_times": {"this_property": ["Our DFT code, HSE06 single point (15 atoms, 24 k-points): 69 s on 16 vCPUs (AMD EPYC).", "Our DFT code, r²SCAN DFPT permittivity and Born charges with their ground state (15 atoms, 60 k-points, 80-point k-mesh for the field's response in a reduced basis, 192-point k-mesh for the sum of the electric susceptibility): 2.1 min on 16 vCPUs (AMD EPYC).", "pydefect, image-charge correction: 2 s on 4 vCPUs (AMD EPYC).", "Our DFT code, HSE06 ΔSCF core-level binding energy from a ground state and a spin-polarised core-hole run, 5 runs (45 atoms, 9 k-points): 8.8 to 12 min each on 16 vCPUs (AMD EPYC), summing to 52 min.", "Our DFT code, r²SCAN single point (15 atoms, 27 k-points): 10 s on 4 vCPUs (AMD EPYC).", "Our DFT code, r²SCAN ΔSCF core-level binding energy from a ground state and a spin-polarised core-hole run, 5 runs (45 atoms, 9 k-points): 27 to 39 s each on 16 vCPUs (AMD EPYC), summing to 3.0 min.", "Together these used 15 vCPU-hours."]}}